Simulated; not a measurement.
{"series": "CH3O* + NH3* → CH3OH* + NH2*, on the clean faces of conductors", "what_changes": "the face", "about": "These values are gathered from the members' own records, and the series may have further members that aren't given here. A pair of members is compared in the methods that have both. The methods disagree on it if two put it in opposite orders, each by more than any stated margin, and it's otherwise too close to tell if one is within that margin. Signs are counted likewise. A percentage is null where the mean size is within the margin. Agreement between methods doesn't show that they're right.", "quantities": [{"quantity": "the reaction's energy, in eV", "methods_and_checks": ["Plane-wave PAW DFT. rev-vdW-DF2 made the structures and vibrations, from starts that learned potentials proposed, and r²SCAN+rVV10, optB88-vdW and RPBE are single points on those structures. optB88-vdW is close kin to rev-vdW-DF2, so their agreement shows little, and RPBE has no dispersion, so it binds large fragments too weakly. A star marks what is adsorbed. Each fragment is alone in its cell on a clean face, where a film that grows is crowded and rough. Energies are electronic, with no zero-point energy unless they say so. Against 9 binding energies of H, O and small molecules on Ru, Rh and Ir, derived from measurements, the mean absolute error was 0.33 eV (29% of the mean size) in rev-vdW-DF2, 0.49 (43%) in r²SCAN+rVV10, 0.33 (29%) in optB88-vdW and 0.29 (25%) in RPBE. In rev-vdW-DF2, all of them were too strong. RPBE's error is mostly that of NH₃ and two alkanes, which it binds too weakly or not at all. In rev-vdW-DF2, 7 differences between them of over 0.2 eV (0.61 on average) were 25% off, and 100% had the right sign. So rev-vdW-DF2 missed our pass mark (0.2 eV and 25%, with differences under 50% off and 85% right in sign). Trends between faces are barely tested. No measured case had a halogen, a precursor or a large ligand, or was on Mo or a compound."], "members": [{"member": "HfN(100)", "rev-vdW-DF2": 0.95, "r²SCAN+rVV10": 0.97, "optB88-vdW": 0.97, "RPBE": 1.13}, {"member": "ε-TaN(10-11)", "rev-vdW-DF2": 0.58, "r²SCAN+rVV10": 0.59, "optB88-vdW": 0.58, "RPBE": 0.49}], "agreement": {"margin": 0.05, "all methods but RPBE": {"on_each_member's_sign": {"agree": 2, "disagree": 0}, "on_each_pair's_order": {"agree": 1, "disagree": 0}}, "all methods": {"on_each_member's_sign": {"agree": 2, "disagree": 0}, "on_each_pair's_order": {"agree": 1, "disagree": 0}}, "r²SCAN+rVV10 against rev-vdW-DF2": {"on_each_member's_sign": {"agree": 2, "disagree": 0}, "on_each_pair's_order": {"agree": 1, "disagree": 0}, "mean_difference": 0.015, "mean_absolute_difference_as_percent_of_the_mean_size": 2.0, "mean_absolute_difference_in_changes_between_members_as_percent_of_their_mean_size": 2.7}, "optB88-vdW against rev-vdW-DF2": {"on_each_member's_sign": {"agree": 2, "disagree": 0}, "on_each_pair's_order": {"agree": 1, "disagree": 0}, "mean_difference": 0.01, "mean_absolute_difference_as_percent_of_the_mean_size": 1.3, "mean_absolute_difference_in_changes_between_members_as_percent_of_their_mean_size": 5.4}, "RPBE against rev-vdW-DF2": {"on_each_member's_sign": {"agree": 2, "disagree": 0}, "on_each_pair's_order": {"agree": 1, "disagree": 0}, "mean_difference": 0.045, "mean_absolute_difference_as_percent_of_the_mean_size": 17.6, "mean_absolute_difference_in_changes_between_members_as_percent_of_their_mean_size": 73.0}}}, {"quantity": "the barrier, as the rise from the reactants to the highest of them, the top and the products, in eV", "methods_and_checks": ["Plane-wave PAW DFT. rev-vdW-DF2 made the structures and vibrations, from starts that learned potentials proposed, and r²SCAN+rVV10, optB88-vdW and RPBE are single points on those structures. optB88-vdW is close kin to rev-vdW-DF2, so their agreement shows little, and RPBE has no dispersion, so it binds large fragments too weakly. A star marks what is adsorbed. Each fragment is alone in its cell on a clean face, where a film that grows is crowded and rough. Energies are electronic, with no zero-point energy unless they say so. Against 15 barriers of small molecules on Ru, Rh, Ir and NiAl, derived from measurements (three are those of functionals that match molecular beams, one of them RPBE), the mean absolute error was 0.41 eV (46% of the mean size) in rev-vdW-DF2, 0.50 (55%) in r²SCAN+rVV10, 0.35 (39%) in optB88-vdW and 0.16 (18%) in RPBE. On average rev-vdW-DF2 put the 7 from the gas 0.56 eV (77%) too low, the 5 splittings on the surface 0.29 eV (31%) too low and the 3 recombinations 0.28 eV (22%) too high. In rev-vdW-DF2, 29 differences between them of over 0.2 eV (0.87 on average) were 58% off, and 86% had the right sign. So rev-vdW-DF2 missed our pass mark (0.2 eV and 25%, with differences under 50% off and 85% right in sign). RPBE met it. Trends between faces are barely tested. No measured case had a halogen, a precursor or a large ligand, or was on Mo or a silicide."], "members": [{"member": "HfN(100)", "note": "The minimum just before the top, with the reactants side by side, lies 0.27 eV below them apart, so the barrier from there is that much higher.", "rev-vdW-DF2": 1.03, "r²SCAN+rVV10": 1.04, "optB88-vdW": 1.02, "RPBE": 1.13}, {"member": "ε-TaN(10-11)", "rev-vdW-DF2": 1.31, "r²SCAN+rVV10": 1.37, "optB88-vdW": 1.3, "RPBE": 1.28}], "agreement": {"margin": 0.05, "all methods but RPBE": {"on_each_member's_sign": {"agree": 2, "disagree": 0}, "on_each_pair's_order": {"agree": 1, "disagree": 0}}, "all methods": {"on_each_member's_sign": {"agree": 2, "disagree": 0}, "on_each_pair's_order": {"agree": 1, "disagree": 0}}, "r²SCAN+rVV10 against rev-vdW-DF2": {"on_each_member's_sign": {"agree": 2, "disagree": 0}, "on_each_pair's_order": {"agree": 1, "disagree": 0}, "mean_difference": 0.035, "mean_absolute_difference_as_percent_of_the_mean_size": 3.0, "mean_absolute_difference_in_changes_between_members_as_percent_of_their_mean_size": 17.9}, "optB88-vdW against rev-vdW-DF2": {"on_each_member's_sign": {"agree": 2, "disagree": 0}, "on_each_pair's_order": {"agree": 1, "disagree": 0}, "mean_difference": -0.01, "mean_absolute_difference_as_percent_of_the_mean_size": 0.9, "mean_absolute_difference_in_changes_between_members_as_percent_of_their_mean_size": 0.0}, "RPBE against rev-vdW-DF2": {"on_each_member's_sign": {"agree": 2, "disagree": 0}, "on_each_pair's_order": {"agree": 1, "disagree": 0}, "mean_difference": 0.035, "mean_absolute_difference_as_percent_of_the_mean_size": 5.6, "mean_absolute_difference_in_changes_between_members_as_percent_of_their_mean_size": 46.4}}}]}